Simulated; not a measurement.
{"formula": "CaGaIrO6", "space_group": "P-31c", "property": "phonon spectrum", "method": {"name": "harmonic phonons by finite displacements in r²SCAN", "program": "The DFT code for the forces and phonopy 4.13 for the interpolation, with our own scripts for the force constants and sums", "known_error": "In our tests on crystals that r²SCAN makes magnetic metals, the highest optical frequency at Γ, without any longitudinal shift, was typically 4% from the measured one and at worst 19% (12 crystals), but it gave a stable ferromagnet (hcp Co) a large imaginary mode in two programs."}, "notes": ["The force constants are from frozen waves at 6 distinct wavevectors, on a superlattice that is at least 10 Å across.", "Its magnetic state has less symmetry than its space group, as has any distortion that comes with it, which can split modes, and where it makes two kinds of one named point, the softer is listed.", "The electrons are smeared by 0.15 eV, which weakens any anomaly that comes from the Fermi surface.", "The sums over the modes are given whether or not the crystal survives to each temperature, and leave out anharmonicity, thermal expansion, the electrons' part and the spins' part.", "The k-points can move a metal's low modes far: in our tests a denser mesh raised one by half in one metal, and made a large imaginary one real in another.", "The spectrum is that of this magnetic state, and weak moments that the real metal lacks could hide an instability.", "An instability that the Fermi surface causes between the calculated wavevectors could be missed, as could a weak one to a uniform strain.", "The Debye temperature is that of a Debye spectrum with the same mean frequency, and can lie far from the usual one, which rests on the sound waves.", "The dispersion's lines are in the reciprocal axes of the conventional cell, and run from Γ up to the wave that doubles the primitive cell. A point with * is interpolated, which is least sure for the lowest branches, and can make a real mode imaginary. The moments make some equivalent directions unlike. Each line is only one of those, and its indices don't say which.", "The values leave out spin–orbit coupling.", "The remaining notes are on the crystal's structure and ground state.", "Without a U, r²SCAN can turn an insulating oxide or halide with moments into a metal.", "The magnetic orders were compared without spin–orbit coupling, which is strong on Ir, and can change which is lowest.", "r²SCAN can give a metal moments that are too large, or that the real one lacks, and can choose the wrong order."], "caution": "Some of these results are doubtful; see the notes after them.", "values": {"has_imaginary_modes": false, "highest_frequency_cm-1": 740, "optical_frequencies_at_gamma_cm-1": [67, 67, 86, 119, 123, 154, 159, 184, 186, 187, 191, 199, 209, 211, 212, 250, 251, 261, 261, 261, 264, 276, 282, 292, 299, 300, 323, 401, 402, 405, 406, 464, 478, 493, 496, 498, 504, 504, 529, 531, 548, 568, 577, 635, 642, 648, 650, 651, 691, 715, 740], "frequencies_at_zone_boundary_cm-1": {"A": [44, 44, 45, 45, 64, 64, 120, 120, 171, 171, 175, 175, 197, 197, 200, 200, 204, 204, 251, 251, 262, 262, 263, 263, 277, 277, 296, 296, 314, 314, 402, 402, 404, 404, 472, 472, 495, 495, 504, 504, 514, 514, 539, 539, 572, 572, 645, 645, 647, 647, 662, 662, 732, 732], "M": [48, 61, 62, 86, 91, 110, 125, 140, 149, 157, 166, 176, 177, 181, 194, 202, 207, 211, 218, 235, 244, 259, 270, 272, 289, 295, 305, 309, 334, 334, 396, 398, 416, 423, 454, 455, 489, 495, 497, 503, 549, 557, 563, 588, 588, 593, 609, 627, 631, 648, 653, 673, 687, 699], "L": [60, 61, 74, 74, 93, 96, 138, 141, 148, 161, 163, 172, 174, 176, 186, 198, 209, 212, 230, 237, 255, 259, 266, 266, 292, 292, 306, 307, 332, 336, 397, 398, 419, 420, 454, 455, 492, 492, 501, 502, 550, 553, 571, 577, 589, 589, 614, 618, 640, 645, 664, 665, 693, 695]}, "dispersion_cm-1": {"(ζ, 0, 0)": {"ζ = 0": [0, 0, 0, 67, 67, 86, 119, 123, 154, 159, 184, 186, 187, 191, 199, 209, 211, 212, 250, 251, 261, 261, 261, 264, 276, 282, 292, 299, 300, 323, 401, 402, 405, 406, 464, 478, 493, 496, 498, 504, 504, 529, 531, 548, 568, 577, 635, 642, 648, 650, 651, 691, 715, 740], "ζ = 1/4*": [40, 56, 61, 74, 95, 106, 109, 117, 159, 164, 166, 172, 175, 190, 192, 195, 209, 218, 243, 249, 259, 262, 264, 270, 282, 286, 299, 302, 316, 326, 400, 401, 411, 414, 459, 464, 489, 495, 499, 505, 532, 536, 548, 562, 579, 584, 622, 636, 644, 647, 653, 684, 693, 726], "ζ = 1/2": [48, 61, 62, 86, 91, 110, 125, 140, 149, 157, 166, 176, 177, 181, 194, 202, 207, 211, 218, 235, 244, 259, 270, 272, 289, 295, 305, 309, 334, 334, 396, 398, 416, 423, 454, 455, 489, 495, 497, 503, 549, 557, 563, 588, 588, 593, 609, 627, 631, 648, 653, 673, 687, 699]}, "(ζ, ζ, 0)": {"ζ = 0": [0, 0, 0, 67, 67, 86, 119, 123, 154, 159, 184, 186, 187, 191, 199, 209, 211, 212, 250, 251, 261, 261, 261, 264, 276, 282, 292, 299, 300, 323, 401, 402, 405, 406, 464, 478, 493, 496, 498, 504, 504, 529, 531, 548, 568, 577, 635, 642, 648, 650, 651, 691, 715, 740], "ζ = 1/3*": [69, 76, 77, 82, 88, 89, 133, 135, 142, 149, 160, 168, 183, 195, 196, 202, 204, 205, 225, 227, 252, 252, 259, 264, 286, 290, 301, 304, 341, 344, 401, 403, 429, 432, 443, 445, 491, 495, 505, 510, 564, 566, 577, 578, 590, 590, 599, 606, 632, 634, 675, 681, 682, 684], "ζ = 1/2": [48, 61, 62, 86, 91, 110, 125, 140, 149, 157, 166, 176, 177, 181, 194, 202, 207, 211, 218, 235, 244, 259, 270, 272, 289, 295, 305, 309, 334, 334, 396, 398, 416, 423, 454, 455, 489, 495, 497, 503, 549, 557, 563, 588, 588, 593, 609, 627, 631, 648, 653, 673, 687, 699]}, "(0, 0, ζ)": {"ζ = 0": [0, 0, 0, 67, 67, 86, 119, 123, 154, 159, 184, 186, 187, 191, 199, 209, 211, 212, 250, 251, 261, 261, 261, 264, 276, 282, 292, 299, 300, 323, 401, 402, 405, 406, 464, 478, 493, 496, 498, 504, 504, 529, 531, 548, 568, 577, 635, 642, 648, 650, 651, 691, 715, 740], "ζ = 1/4*": [23, 24, 35, 60, 60, 81, 119, 122, 159, 164, 182, 184, 189, 193, 200, 206, 208, 208, 251, 251, 261, 261, 262, 264, 276, 281, 293, 298, 305, 321, 402, 402, 404, 405, 466, 476, 493, 496, 501, 504, 505, 524, 533, 545, 569, 575, 640, 643, 649, 649, 650, 679, 723, 738], "ζ = 1/2": [44, 44, 45, 45, 64, 64, 120, 120, 171, 171, 175, 175, 197, 197, 200, 200, 204, 204, 251, 251, 262, 262, 263, 263, 277, 277, 296, 296, 314, 314, 402, 402, 404, 404, 472, 472, 495, 495, 504, 504, 514, 514, 539, 539, 572, 572, 645, 645, 647, 647, 662, 662, 732, 732]}}, "density_of_states": {"bin_width_cm-1": 40, "percent_of_modes": [0, 7, 5, 6, 11, 7, 9, 8, 3, 1, 6, 4, 8, 5, 6, 5, 6, 3, 1]}, "mean_frequency_cm-1": 353, "mean_frequency_by_element_cm-1": {"Ca": 190, "Ga": 200, "Ir": 193, "O": 432}, "debye_temperature_of_the_mean_frequency_K": 677, "widest_gap_cm-1": 51, "branch_groups": [{"branches": 30, "range_cm-1": [0, 345], "kinetic_energy_percent": {"O": 45, "Ca": 20, "Ga": 18, "Ir": 17}}, {"branches": 6, "range_cm-1": [396, 478], "kinetic_energy_percent": {"O": 91}}, {"branches": 18, "range_cm-1": [487, 740], "kinetic_energy_percent": {"O": 95}}], "zero_point_energy_meV_per_atom": 65.6, "vibrational_free_energy_meV_per_atom": {"50 K": 65, "100 K": 64, "200 K": 54, "298 K": 37, "600 K": -52, "1000 K": -224}, "vibrational_entropy_J_per_K_mol_atoms": {"50 K": 1.6, "100 K": 5.3, "200 K": 13.3, "298 K": 20.1, "600 K": 35.1, "1000 K": 47.3}, "isochoric_heat_capacity_J_per_K_mol_atoms": {"50 K": 3.1, "100 K": 8.0, "200 K": 15.2, "298 K": 19.1, "600 K": 23.1, "1000 K": 24.3}, "isochoric_specific_heat_at_298_K_J_per_g_K": 0.432, "mean_on_site_force_constant_N_per_m": {"Ca": 94, "Ga": 226, "Ir": 754, "O": 206}, "rms_displacement_along_one_axis_at_298_K_Å": {"Ca": 0.091, "Ga": 0.089, "Ir": 0.072, "O": 0.093}, "rms_displacement_along_one_axis_at_0_K_Å": {"Ca": 0.05, "Ga": 0.042, "Ir": 0.029, "O": 0.058}, "rms_displacement_by_axis_at_298_K_Å": {"Ca": {"c": 0.08, "perpendicular to c": 0.096}, "Ga": {"c": 0.11, "perpendicular to c": 0.076}, "Ir": {"c": 0.082, "perpendicular to c": 0.066}, "O": {"c": 0.097, "perpendicular to c": 0.092}}}, "structure": {"cell": {"a": 5.109, "c": 9.971}, "sites": [["Ca", "2b", 0, 0, 0], ["Ga", "2c", "1/3", "2/3", 0.25], ["Ir", "2d", "2/3", "1/3", 0.25], ["O", "12i", 0.0109, 0.373, 0.6447]], "relaxed_in": "r²SCAN", "starting_structure": "a calculated one from the Alexandria database"}, "ground_state": {"method": "r²SCAN", "program": "dft", "energy_above_hull_meV_per_atom": 85, "magnetic_order": "antiferromagnetic"}, "notes_on_the_results": {"notes": ["The zone's boundary is listed only where a wave doubles the cell. The softest mode there has 49% of its kinetic energy on Ir, 25% on O and 19% on Ga, and moves the atoms mostly perpendicular to c.", "It's calculated as a metal, without LO–TO splitting, so if the real crystal has a gap, the top of each band of modes may be too low.", "The forces are those of its calculated antiferromagnetic order at 0 K.", "The remaining notes are on the crystal's structure and ground state.", "In its magnetic order, a distortion strains the crystal by up to 0.6% and shifts atoms by up to 0.03 Å, which is averaged out in the structure that is given."]}, "run_times": {"this_property": ["r²SCAN single point, 134 runs (spin-polarised): from 26 s (36 atoms, 96 k-points) to 5.4 min (72 atoms, 48 k-points) on 16 vCPUs, summing to 3.9 h.", "phonopy, phonon spectrum and thermal properties from given force constants (18 atoms): 2 s on 4 vCPUs (AMD EPYC).", "phonopy, phonon density of states from given force constants (18 atoms): 1 s on 4 vCPUs (AMD EPYC).", "phonopy, phonon dispersion from given force constants (18 atoms): 1 s on 4 vCPUs (AMD EPYC).", "Together these used 63 vCPU-hours."]}}